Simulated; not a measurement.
{"formula": "Ru2VGa", "space_group": "P4/mmm", "property": "orbital make-up of the electronic states", "method": {"name": "r²SCAN, with Löwdin's projections of the states", "program": "our DFT code", "known_error": "In our tests on 61 crystals, our DFT code and VASP agreed within 0.05 eV on a centre and 1 point on a share nine times in ten, but another choice of orbitals often changes a share by 10 to 60% of itself, and typically moves a centre by 0.1 eV, or by 0.3 for an early metal's d and 0.7 for a metal's p."}, "notes": ["Our DFT code projects the states on free atoms' orbitals, made orthogonal by Löwdin's method, and our own script averages over energy, so counts and shares are approximate.", "A shell's centre is the mean energy of the middle 80% of its filled states, over all its element's atoms, and its marks are the means around their 10% and 90% points. Its count includes its share of the bonds, so a formally empty shell has one too.", "Energies are from the Fermi level, and states are counted down to −12 eV, or −17 for V 3d, Ga 4s and Ga 4p. A shell may have gaps between its marks, so its centre is a mean and needn't be a level. Weight in a distant band can pull a mark far out, and the centre too.", "Densities of states are of both spins, and are converged to about 5%, except beside narrow peaks and in dips. Those at the Fermi level are averaged over about 0.1 eV, so beside a steep edge they take in its tail.", "The rest of the states lies in shells that aren't named, such as most elements' outer s, or in no orbital, as between the atoms. Most metals' empty p shells aren't projected on, so their neighbours' counts and shares take in part of that weight."], "values": {"filled_shells": {"Ru 4d": {"electrons_per_atom": 7.4, "centre_eV": -3.12, "lower_mark_eV": -5.3, "upper_mark_eV": -1.3}, "V 3d": {"electrons_per_atom": 3.7, "centre_eV": -3.07, "lower_mark_eV": -4.9, "upper_mark_eV": -1.0}, "Ga 4s": {"electrons_per_atom": 1.0, "centre_eV": -7.96, "lower_mark_eV": -10.1, "upper_mark_eV": -3.7}, "Ga 4p": {"electrons_per_atom": 2.2, "centre_eV": -4.35, "lower_mark_eV": -7.9, "upper_mark_eV": -1.5}}, "states_at_the_fermi_level_per_eV_per_atom": 0.47, "mean_states_per_eV_per_atom_in_ranges_from_the_fermi_level": {"−1.5 to 0 eV": 0.54, "−0.3 to 0 eV": 0.27, "0 to 0.3 eV": 0.69, "0 to 1.5 eV": 1.26}, "shares_at_the_fermi_level_percent": {"V 3d": 62, "Ru 4d": 30, "Ga 4p": 2, "Ga 4s": 1, "the rest": 4}, "states_at_the_fermi_level_per_eV_per_atom_of_its_element": {"Ru 4d": 0.28, "V 3d": 1.16, "Ga 4s": 0.019, "Ga 4p": 0.046}}, "structure": {"cell": {"a": 2.999, "c": 5.949}, "sites": [["Ru", "2g", 0, 0, 0.2436], ["V", "1c", 0.5, 0.5, 0], ["Ga", "1d", 0.5, 0.5, 0.5]], "relaxed_in": "r²SCAN", "starting_structure": "a calculated one from the Open Quantum Materials Database"}, "ground_state": {"method": "r²SCAN", "program": "our DFT code", "energy_above_hull_meV_per_atom": 65, "magnetic_order": "none"}, "notes_on_the_results": {"notes": ["Within 1.5 eV of the Fermi level the density of states, per eV and atom and averaged over about 0.1 eV, is highest (2.06) at +1.00 eV. Within 1.5 eV of the Fermi level it is lowest (0.11) at −0.40 eV.", "The remaining notes are on the crystal's structure and ground state.", "The crystal lies 65 meV per atom above another structure of this formula, one from the Materials Project in space group Fm-3m."]}, "run_times": {"this_property": ["Our DFT code, r²SCAN single point with density of states (4 atoms, 864 k-points, 5,324-point k-mesh for the density of states): 33 s on 4 vCPUs (Intel Xeon)."]}}